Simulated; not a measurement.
{"formula": "CaMg14Zr", "space_group": "P-6m2", "property": "optical response and colour of a metal", "method": {"name": "r²SCAN", "program": "dft", "known_error": "In our tests on 21 metals, its reflectance near 633 nm missed the measured one by 4 percentage points in the median, but by 19 to 28 in copper, TiN and AuAl₂, and in an earlier test by 38 in VN."}, "notes": ["The spectrum is that of independent particles, without local fields or spin–orbit coupling. The free electrons' damping isn't calculated, but taken as 0.1 eV. The transitions between bands are smeared by 0.1 eV, and their lifetimes, which would smooth peaks and dips, are left out.", "A reflectance is a flat surface's at normal incidence, and the colour is that of its mirror reflection in daylight. They and ε are means over polarisations. The film is free-standing and has that mean ε, and the sunlight is AM1.5G. The sphere is far smaller than the wavelength, and a value for a range is a mean over photon energy.", "The lowest plasmon is taken as the first energy at which ε₁ rises through zero with an ε₂ under 2, or under 5 if that zero is sharp. The strongest peak of energy loss can lie far higher. Over 8 eV ε₁ often grazes zero, so the plasmon can be many eV wide, and another zero could have counted. Its energy hasn't been tested against measurement."], "caution": "The crystal's structure or ground state is in some doubt; see the notes after the results.", "structure": {"cell": {"a": 6.515, "c": 10.268}, "sites": [["Ca", "1a", 0, 0, 0], ["Mg", "2h", "1/3", "2/3", 0.2476], ["Mg", "3j", 0.5041, 0.4959, 0], ["Mg", "3k", 0.5014, 0.4986, 0.5], ["Mg", "6n", 0.8331, 0.1669, 0.2583], ["Zr", "1b", 0, 0, 0.5]], "relaxed_in": "r²SCAN", "starting_structure": "a calculated one from the Alexandria database"}, "values": {"unscreened_plasma_energy_of_free_electrons_eV": 3.55, "least_unscreened_plasma_energy_over_polarisations_eV": 3.11, "polarisation_of_plasmon_and_onset": "across c", "lowest_plasmon_eV": 11.1, "interband_onset_eV": null, "reflectance_percent": {"450 nm": 78, "550 nm": 78, "633 nm": 78, "650 nm": 77}, "permittivity_at_633_nm": {"ε1": -22, "ε2": 18}, "interband_ε2": {"0.5 eV": 159, "0.75 eV": 77, "1 eV": 54, "1.25 eV": 41, "1.5 eV": 32, "2 eV": 17, "3 eV": 5.8, "5 eV": 1.9}, "plasmonic_quality_−ε1/ε2_at_633_nm": 1.2, "colour_CIELAB": {"L*": 91, "a*": 0, "b*": 1, "C*": 1}, "sunlight_absorbed_by_an_opaque_piece_percent": 22, "daylight_through_a_10_nm_film_percent": 24, "width_of_hyperbolic_range_eV": 0.0, "absorption_of_a_small_sphere_in_water_um2_per_um3": {"400 to 700 nm": 13, "700 to 1350 nm": 2.7}, "mean_interband_ε2_from_800_to_2500_nm": 62}, "ground_state": {"method": "r²SCAN", "program": "dft", "energy_above_hull_meV_per_atom": 65, "magnetic_order": "none"}, "notes_on_the_results": {"notes": ["The free electrons' plasma energy is 3.55 eV (3.7 across c and 3.1 along c). The plasmon is given for light polarised across c, where the crystal conducts best. With the transitions between bands, the lowest plasmon lies at 11.10 eV, where that polarisation's ε₁ rises through zero and ε₂, with the free electrons' part, is 0.12.", "For light polarised across c, the ε₂ of the transitions between bands is already over 1 at 0.3 eV, the lowest energy that is looked at, so no onset is given. A clear window, in which it stays under 1 just above the plasmon, is looked for only where the plasmon lies under 5 eV.", "At 633 nm, depending on the polarisation, it reflects 76% across c and 82% along c, a contrast of 7 points by the unrounded values.", "The absorption of a small sphere of it in water has no strong, clear peak between 0.5 and 5 eV, but rises to 212 μm² per μm³ by 5 eV. The sphere's plasmon needs ε₁ near −3.5 and a small ε₂.", "The remaining notes are on the crystal's structure and ground state.", "Learned potentials relaxed some other structures of this formula and put them higher, and DFT didn't calculate them, so one may still be lower."]}, "run_times": {"this_property": ["r²SCAN single point with independent-particle optics (16 atoms, 245 k-points, 202 bands, k·p interpolation between the k-points): 4.0 min on 4 vCPUs (Intel Xeon)."]}}